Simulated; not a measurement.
{"formula": "InSb2Se4Br", "space_group": "C2/m", "property": "the gap in a hybrid whose exact exchange follows the crystal's screening at every distance", "method": {"name": "a range-separated dielectric-dependent hybrid, starting from the crystal as relaxed in r²SCAN+rVV10", "program": "dft", "run_in": "DD-RSH-CAM with spin–orbit coupling", "in_general": "DD-RSH-CAM (Chen et al., 2018, Phys. Rev. Materials 2, 073803) has full exact exchange at short range, and at long range a share 1/ε∞, by r²SCAN. Elements beyond Ni bring spin–orbit coupling, except beside some lanthanides. Zero-point motion is omitted. On 37 semiconductors without O or Cu, at measured cells, its mean error was 0.16 eV, and plain HSE06's 0.22. Many oxides' gaps are 0.5 to 1 eV too wide. The DFT code gives the permittivity, the screening and the levels. Our own scripts fit the range, and find the band edges, taking levels between the k-mesh's points from a like hybrid of shorter range."}, "caution": "Some of these results are doubtful; see the notes after them.", "values": {"band_gap_by_DD-RSH-CAM_in_eV": 1.57, "excess_of_the_least_direct_gap_over_the_band_gap_by_DD-RSH-CAM_in_eV": 0.08, "electronic_permittivity_by_r²SCAN": 11.1, "inverse_range_of_the_screening_in_Å⁻¹": 1.18}, "structure": {"cell": {"a": 20.929, "b": 4.005, "c": 12.056, "beta": 118.65}, "sites": [["In", "4i", 0.1636, 0, 0.4394], ["Sb", "4i", 0.2038, 0, 0.0933], ["Sb", "4i", 0.4523, 0, 0.2222], ["Se", "4i", 0.0381, 0, 0.2162], ["Se", "4i", 0.1798, 0, 0.8594], ["Se", "4i", 0.2877, 0, 0.6556], ["Se", "4i", 0.4015, 0, 0.9768], ["Br", "4i", 0.395, 0, 0.4669]], "relaxed_in": "r²SCAN+rVV10", "starting_structure": "a measured one from the Crystallography Open Database"}, "notes_on_the_results": {"notes": ["The DFT code calculated the crystal as relaxed in r²SCAN+rVV10, with no atom moved, and made its orbitals self-consistent in the dielectric-dependent hybrid DD-RSH-CAM. Here its share of exact exchange falls from 100% at short range to 9.0% at long range, and the rest is PBE's. The share is half way down when two electrons are 0.40 Å apart.", "The share at long range is the inverse of the electronic permittivity, which by perturbation theory in r²SCAN is 11.1, the mean of the principal values 7.9, 11.6 and 13.8. One share is a rough description of screening that differs so much by direction.", "The inverse range, μ = 1.18 Å⁻¹, is fitted to the screening, as calculated at 1804 wavevectors in the random-phase approximation on r²SCAN's bands.", "Band gap in DD-RSH-CAM, with spin–orbit coupling: 1.57 eV, indirect, from a point near k = (0.46, 0, 0.08) to a point near k = (0.58, 0, −0.5). At their nearest, the two edges' k-points lie 0.27 Å⁻¹ apart. The least direct gap is 1.66 eV, at a point near k = (0.52, 0, 0.04). Without the coupling the band gap is 1.64 eV. The change that the coupling makes was found on a coarser k-mesh. Here k is in the reciprocal axes of the conventional cell."]}, "run_times": {"this_calculation": ["r²SCAN DFPT permittivity and Born charges with their ground state (16 atoms, 60 k-points, further k-points of its own for the field's response): 3.1 min on 16 vCPUs (AMD EPYC).", "RPA@r²SCAN dielectric matrix at one q-point with its ground state (16 atoms, 3 k-points, 1,850 empty bands, 150 eV screening cutoff): 53 s on 16 vCPUs (AMD EPYC).", "DD-RSH-CAM single point (16 atoms, 48 k-points): 2.1 h on 32 vCPUs (Intel Xeon).", "DD-RSH-CAM single point (16 atoms, 15 k-points): 54 s on 16 vCPUs (AMD EPYC).", "DD-RSH-CAM's screened stand-in single point with band energies (16 atoms, 48 k-points, bands at 6 k-points): 91 min on 32 vCPUs (AMD EPYC).", "DD-RSH-CAM's screened stand-in single point with band energies (16 atoms, 15 k-points, bands at 7 k-points): 2.2 min on 16 vCPUs (AMD EPYC).", "r²SCAN+SOC single point with band energies (16 atoms, 24 k-points, with a search for the band edges over many further k-points): 20 s on 16 vCPUs (AMD EPYC).", "DD-RSH-CAM+SOC single point (16 atoms, 15 k-points): 7.0 min on 32 vCPUs (Intel Xeon).", "DD-RSH-CAM's screened stand-in+SOC single point with band energies (16 atoms, 15 k-points, bands at 4 k-points): 14 min on 32 vCPUs (Intel Xeon).", "Together these used 130 vCPU-hours."]}}